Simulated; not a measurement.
{"fragment": "SiHCH2CHCH2", "formula": "SiC3H6", "face": "IrSi(011)", "about": "Part of a network of reactions for the thermal atomic layer deposition of IrSi on itself. The slab was cut from the crystal at rev-vdW-DF2's lattice (a = 5.556, b = 3.295, c = 6.265 Å), and is 7.4 Å thick, with its lowest 50% of atoms held and Si outermost. In rev-vdW-DF2 it had the lowest surface energy, by only 1 to 3%, of 38 endings of 9 low-index faces that aren't polar, each in its smallest cell, at chemical potentials midway between those of the film's equilibria with its two neighbouring solids. In rev-vdW-DF2's tests of this slab with Cl, CO and an adatom, a finer k-mesh than the energies' moved an energy of adsorption by up to 0.03 eV (1.6%), and more held layers by 0.07 eV (4.1%), where the percentages are of those energies' mean size.", "method": "Plane-wave PAW DFT. rev-vdW-DF2 made the structures and vibrations, from starts that learned potentials proposed, and r²SCAN+rVV10, optB88-vdW and RPBE are single points on those structures. optB88-vdW is close kin to rev-vdW-DF2, so their agreement shows little, and RPBE has no dispersion, so it binds large fragments too weakly. A star marks what is adsorbed. Each fragment is alone in its cell on a clean face, where a film that grows is crowded and rough. Energies are electronic, with no zero-point energy unless they say so. The slab is Ir48Si48, with its lowest 48 atoms held, in a cell of 1.57 nm² by 25 Å, with a dipole correction. Its k-mesh is 2×2 shifted for structures and 2×2 shifted for energies, which are extrapolated from a Gaussian smearing of 0.2 eV. Each energy had a search for lower electronic states. rev-vdW-DF2's also tested for a magnet, and the other methods have spin only where it found one. Free molecules and solids were relaxed in rev-vdW-DF2 too, in cells and meshes of their own, and each method has one cutoff for them and the slab. Atoms count as bonded within 1.22 times the sum of their covalent radii plus 0.1 Å, and hollows of different stacking aren't told apart. Wavenumbers are with the slab held still, so by the reduced mass the stretch of a bond to one of its atoms is too low, by up to about half where that atom is much the lighter.", "search": "The learned potential PET-MAD relaxed 112 starts, which were made by docking it at random sites. It then tried 64 changes to the lowest. Another learned potential relaxed 144 more starts. DFT relaxed 5 of the proposed structures.", "known_errors": ["Against 9 binding energies of H, O and small molecules on Ru, Rh and Ir, derived from measurements, the mean absolute error was 0.33 eV (29% of the mean size) in rev-vdW-DF2, 0.49 (43%) in r²SCAN+rVV10, 0.33 (29%) in optB88-vdW and 0.29 (25%) in RPBE. In rev-vdW-DF2, all of them were too strong. RPBE's error is mostly that of NH₃ and two alkanes, which it binds too weakly or not at all. In rev-vdW-DF2, 7 differences between them of over 0.2 eV (0.61 on average) were 25% off, and 100% had the right sign. So rev-vdW-DF2 missed our pass mark (0.2 eV and 25%, with differences under 50% off and 85% right in sign). Trends between faces are barely tested. No measured case had a halogen, a precursor or a large ligand, or was on Mo or a compound.", "A random 75 early fragments were searched again, about three times as hard and from another seed. In rev-vdW-DF2 that found a state over 0.1 eV lower (3% of a mean formation energy) in 6 of them, by at most 0.8 eV. The larger ones among them had had about 50 to 65 starts on PET-MAD, where later ones have 112."], "first_starts_that_became_something_else_on_PET-MAD": {"cyclo[CH(CH2)CH2SiH]*": 9, "SiCH2CHCH2* + H*": 8, "SiHCH2CCH2* + H*": 1, "[CH2]1[CH]2[CH2][SiH]12*": 1}, "formation_energy_eV": {"reaction": "3 CH4(g) + SiH4(g) → SiHCH2CHCH2* + 5 H2(g)", "rev-vdW-DF2": 0.76, "r²SCAN+rVV10": 0.68, "optB88-vdW": 1.02, "RPBE": 2.32, "range": "1.64 eV, 137% of their mean size (0.34 eV without RPBE)", "signs": "agree"}, "in_rev-vdW-DF2": {"bonded": "C to 1 Ir; C to 1 Si; Si to 2 Ir", "bonds_to_the_slab_Å": {"C1–Ir(s)": [2.18], "C4–Si(s)": [1.91], "Si9–Ir(s)": [2.36, 2.41]}, "own_bonds_Å": {"C1–C4": 1.52, "C4–C6": 1.53, "C6–Si9": 1.91, "Si9–H10": 1.5}, "bader_charge_e": 0.09, "bader_charges_e": {"C1": -0.13, "C4": -0.59, "C6": -0.65, "Si9": 2.06}, "work_function_eV": {"clean": 4.95, "with_it": 4.62}, "d_band_centre_of_the_bonded_atoms_when_clean_eV": -2.12, "largest_move_of_a_slab_atom_Å": 0.24, "poses_and_their_eV_above_it_on_the_structures_mesh": [["C to 1 Ir; C to 1 Si; Si to 2 Ir", 0.0], ["C to 1 Ir; C to 1 Si; Si to 2 Ir", 0.04], ["C to 1 Si (×2); Si to 2 Ir", 0.05], ["C to 1 Si; Si to 2 Ir", 0.26], ["C to 1 Ir; C to 1 Si; Si to 1 Ir and 1 Si", 0.37]], "structure_Å": "C1 0.00 0.00 1.39; H2 -0.73 0.81 1.44; H3 -0.40 -0.87 1.93; C4 1.37 0.48 1.88; H5 1.84 -0.28 2.53; C6 1.36 1.87 2.52; H7 2.29 2.03 3.09; H8 0.53 1.98 3.24; Si9 1.38 3.29 1.26; H10 1.83 4.52 2.00; Ir(s) 0.04 -0.72 -0.66; Si(s) 2.20 0.42 0.16; Ir(s) 2.38 2.70 -0.79; Ir(s) -0.23 3.71 -0.49"}, "run_times": ["a search for a fragment's poses with the learned potential PET-MAD (106 atoms): 397 s on 16 vCPUs (AMD EPYC).", "relaxations with a learned potential, and not DFT (106 atoms): 17 s on one shared H100.", "rev-vdW-DF2 relaxation of a slab, 6 runs (96 to 106 atoms): 55 to 343 s each on 16 vCPUs (AMD EPYC, Intel Xeon).", "rev-vdW-DF2 single point on a slab, with a search for lower electronic states, 3 runs (96 to 106 atoms): 29 to 266 s each on 16 vCPUs (AMD EPYC).", "r²SCAN+rVV10 single point on a slab, with a search for lower electronic states, 2 runs (96 to 106 atoms): 116 to 520 s each on 16 vCPUs (AMD EPYC, Intel Xeon).", "optB88-vdW single point on a slab, with a search for lower electronic states, 2 runs (96 to 106 atoms): 31 to 48 s each on 16 vCPUs (AMD EPYC).", "RPBE single point on a slab, with a search for lower electronic states, 2 runs (96 to 106 atoms): 21 to 108 s each on 16 vCPUs (AMD EPYC, Intel Xeon).", "rev-vdW-DF2 force constants of an adsorbate by finite differences in the DFT code, 2 runs (106 atoms): 599 to 1,830 s each on 16 vCPUs (AMD EPYC, Intel Xeon)."]}